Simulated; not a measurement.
{"formula": "NaCo3(HPO4)2(PO4)", "space_group": "C2/c", "property": "electronic permittivity and Born charges", "method": {"name": "HSE06 perturbation theory, with the ions held, on the structure from r²SCAN+U (U = 2.3 eV on Co), in its magnetic order and averaged over that order's domains", "program": "dft", "known_error": "In our tests of HSE06 on 15 magnetic insulators, beside four in which it gave no value or didn't finish, the electronic permittivity was typically 6% from the measured one, and no crystal's mean error was much over 10%, except in two compounds of Eu, whose values were 20 and 51% too high, but no tested crystal was molecular or hydrogen-bonded."}, "notes": ["The indices and the reflectance, at normal incidence, hold well below the gap and above the vibrations, and the polarisability is by Clausius and Mossotti's relation. A single permittivity is a mean over directions, and the single index and the reflectance follow from the mean electronic permittivity. The principal indices are listed lowest first, and the birefringence is their spread.", "Tensors have x along a and y in the plane of a and b, and a Born tensor is that of the atom at its site's listed position, with a row for each direction of the field. An element's sites are numbered in the structure's order.", "The structure's stability wasn't tested in HSE06.", "The remaining notes are on the crystal's structure and ground state.", "In our tests on oxides, the gap in r²SCAN with a U missed measured ones by 0.5 eV on average, and was about as often too wide as too narrow.", "r²SCAN+U can choose the wrong magnetic order, or give one to a crystal that really has none."], "caution": "The crystal's structure or ground state is in some doubt; see the notes after the results.", "values": {"electronic_permittivity": 2.9, "refractive_index": 1.7, "principal_refractive_indices": [1.688, 1.694, 1.729], "birefringence": 0.041, "reflectance_below_the_gap": 0.068, "electronic_polarisability_Å3_per_formula_unit": 19.9, "electronic_permittivity_tensor": [[2.85, 0, -0.01], [0, 2.99, 0], [-0.01, 0, 2.87]], "born_charges_e": [{"site": "Na", "mean": 1.17, "tensor": [[1.28, 0, 0.1], [0, 1.15, 0], [0.08, 0, 1.08]]}, {"site": "Co1", "mean": 2.39, "tensor": [[2.65, 0, -0.04], [0, 2.04, 0], [0.03, 0, 2.49]]}, {"site": "Co2", "mean": 2.31, "tensor": [[2.23, -0.25, -0.08], [0, 2.41, -0.08], [-0.09, -0.12, 2.27]]}, {"site": "H", "mean": 0.98, "tensor": [[0.36, -0.57, 0.09], [-0.3, 2.21, -0.35], [0.03, -0.3, 0.37]]}, {"site": "P1", "mean": 3.72, "tensor": [[3.84, 0, 0.22], [0, 3.39, 0], [0.23, 0, 3.94]]}, {"site": "P2", "mean": 3.62, "tensor": [[3.21, -0.27, -0.12], [0.02, 3.87, 0.07], [-0.08, -0.09, 3.78]]}, {"site": "O1", "mean": -1.81, "tensor": [[-1.56, 0.15, 0.07], [0.1, -1.51, 0.6], [0.09, 0.58, -2.38]]}, {"site": "O2", "mean": -1.83, "tensor": [[-2.18, -0.67, -0.27], [-0.48, -2.19, -0.16], [-0.33, -0.18, -1.13]]}, {"site": "O3", "mean": -1.69, "tensor": [[-1.99, 0.3, -0.29], [0.26, -2.08, 0.13], [-0.3, 0.14, -1.0]]}, {"site": "O4", "mean": -1.7, "tensor": [[-1.31, 0.22, -0.02], [0.34, -2.6, 0.04], [-0.02, -0.02, -1.18]]}, {"site": "O5", "mean": -1.77, "tensor": [[-1.36, 0.25, 0.03], [0.19, -1.59, 0.61], [0.1, 0.61, -2.36]]}, {"site": "O6", "mean": -1.75, "tensor": [[-1.28, 0.27, 0.45], [0.12, -1.81, -0.57], [0.43, -0.51, -2.14]]}]}, "structure": {"cell": {"a": 11.87, "b": 12.093, "c": 6.539, "beta": 114.03}, "sites": [["Na", "4e", 0, 0.0445, 0.25], ["Co", "4e", 0, 0.7199, 0.25], ["Co", "8f", 0.2113, 0.1614, 0.6255], ["H", "8f", 0.1186, 0.4927, 0.8132], ["P", "4e", 0, 0.3156, 0.25], ["P", "8f", 0.2163, 0.1118, 0.1093], ["O", "8f", 0.0349, 0.2412, 0.4609], ["O", "8f", 0.108, 0.3911, 0.2683], ["O", "8f", 0.1426, 0.409, 0.8469], ["O", "8f", 0.1532, -0.0005, 0.5957], ["O", "8f", 0.1553, 0.1743, 0.8876], ["O", "8f", 0.215, 0.1792, 0.3048]], "relaxed_in": "r²SCAN+U (U = 2.3 eV on Co)", "starting_structure": "a calculated one from the Materials Project"}, "ground_state": {"method": "r²SCAN+U", "program": "dft", "energy_above_hull_meV_per_atom": 0, "magnetic_order": "antiferromagnetic", "kind_of_order_is_decided_in_this_method": false}, "notes_on_the_results": {"notes": ["The remaining notes are on the crystal's structure and ground state.", "The magnetic order is undecided, since the lowest states are too close to rank with confidence."]}, "run_times": {"this_property": ["HSE06 single point (42 atoms, 12 k-points, spin-polarised): 48 min on 16 vCPUs (Intel Xeon).", "HSE06 DFPT permittivity and Born charges with their ground state (42 atoms, 12 k-points, further k-points of its own for the field's response, spin-polarised): 27 min on 32 vCPUs (Intel Xeon).", "Together these used 28 vCPU-hours."]}}